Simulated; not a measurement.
{"material": "ZrZn₂ on BP(001)", "family": "metallic compounds on III–V and II–VI semiconductors", "design": {"semiconductor": "BP", "face": "(001)", "contact": "ZrZn2"}, "name": "ZrZn₂ on BP(001)", "semiconductor": "BP", "semiconductor_face": "(001)", "contact": "ZrZn2", "contact_structure": "relaxed from COD 1540924", "contact_space_group": "Fd-3m", "spin": "none, so any magnetic order is left out", "terminating_element": null, "segregated_element": null, "method": "Periodic cells of alternating semiconductor and contact, each with two interfaces and its own orientation of the contact, which takes the strain. The learned potential PET-MAD chose each cell's endings and arrangement. Our DFT code then relaxed all but the semiconductor's middle in r²SCAN (PAW, 480 eV). A barrier joins r²SCAN's Fermi level to the bulk's HSE06 band edges through the electrostatic potential in that middle, with spin–orbit coupling in the valence edge. It and the interface energy are means of the cell's two interfaces. The interface energy is against the bulk semiconductor and the strained contact, whose strain energy is the learned potential's, at the chemical potentials given, which are in the middle of any range that is left free, and against the pure element for any added atoms. That with no reservoir has each cell at the potentials that favour it least, of those that the two crystals allow. A relaxation has settled once its forces are under 0.12 eV/Å and the next step promises under 0.03 eV, or once they are under 0.35 eV/Å and two steps have gained under 0.03 eV.", "check_against_measurements": {"summary": "This method failed its comparison with measurements on such contacts. Against 47 published barriers of cleanly laid contacts on III–V crystals, nearly all pure metals and two on an antimony-covered face, it was 0.30 eV off (root mean square), and 0.19 eV too low on average. The difference between two contacts on one crystal was 0.22 eV off, which is worse than the 0.17 eV of predicting none, though the difference between two semiconductors under one metal did beat that. These compounds, the ordered alloys and interface energies are unchecked. So these values are this method's, and aren't known to be a real contact's.", "properties": {}}, "notes": ["with one cell, the barrier is that of the arrangement found, and another search could give a different one", "every interface is clean and at 0 K; the search lets the outer 3 to 4 Å of each crystal mix, which for a reactive metal can take up most or all of the contact, as that may be only 11 Å thick", "the search is short and can miss the lowest arrangement, and the barriers have no image lowering or band bending", "the k-mesh is shifted to leave out the zone's centre, so states at a band's very edge aren't sampled; a negative barrier means that the Fermi level lies in the band, and its size is rough", "VASP supplied the band edges' small steps from the k-mesh to the true extrema, and the spin–orbit shift"], "caution": "Some of these results are doubtful; see the notes after them.", "electron_barrier_eV": 1.14, "hole_barrier_eV": 0.81, "hse06_band_gap_eV": 1.95, "interface_energy_J_per_m2": 1.03, "interface_energy_with_no_reservoir_J_per_m2": 1.56, "values_are": "means over the cells", "cells_without_a_result": 0, "barrier_standard_error_eV": 0.29, "barrier_standard_error_is": "from the difference between a cell's two interfaces", "chemical_potentials_against_the_elements_eV": {"B": -0.48, "P": -0.48, "Zr": -0.5, "Zn": -0.25}, "cells": [{"contact_face": "(100)", "contact_strains_percent": [-2.4, -2.4], "area_angstrom2": 51.3, "formula": "B43P48Zn28Zr16", "electron_barrier_eV": 1.14, "hole_barrier_eV": 0.81, "interface_energy_J_per_m2": 1.03, "rough_electron_barriers_at_the_semiconductors_upper_and_lower_faces_from_the_field_in_its_middle_eV": [0.85, 1.43], "k_mesh": [4, 4, 1], "largest_force_eV_per_angstrom": 0.105, "relaxation_settled": true, "thickest_mixed_layer_angstrom": 0.6, "contact_atoms": 44, "contact_atoms_over_3.6_angstrom_from_the_semiconductors": 28, "structure_from_the_learned_potential": {"lattice_angstrom": [[3.205, 6.409, 0.0], [-6.409, 3.205, 0.0], [1.679, -1.387, 35.312]], "species": ["Zn", "Zn", "Zn", "Zn", "Zr", "Zr", "Zn", "Zn", "Zn", "Zn", "Zr", "P", "P", "Zr", "P", "P", "B", "B", "B", "B", "P", "P", "P", "P", "P", "B", "B", "B", "B", "B", "P", "P", "P", "P", "P", "B", "B", "B", "B", "B", "P", "P", "P", "P", "P", "B", "B", "B", "B", "B", "P", "P", "P", "P", "P", "B", "B", "B", "B", "B", "P", "P", "P", "P", "P", "B", "B", "B", "B", "B", "P", "P", "P", "P", "P", "B", "B", "B", "B", "B", "P", "P", "P", "P", "P", "B", "B", "B", "B", "B", "P", "P", "P", "P", "P", "B", "B", "B", "B", "P", "P", "P", "P", "Zr", "Zr", "Zn", "Zn", "Zn", "Zn", "Zr", "Zr", "Zn", "Zn", "Zn", "Zn", "Zr", "Zr", "Zn", "Zn", "Zn", "Zn", "Zr", "Zr", "Zn", "Zn", "Zn", "Zn", "Zr", "Zr", "Zn", "Zn", "Zn", "Zn", "Zr", "Zr"], "cartesian_positions_angstrom": [[1.87, 4.694, -14.088], [1.034, 7.094, -14.03], [-3.701, 5.487, -14.011], [-2.914, 3.065, -13.98], [-0.088, 2.696, -13.154], [-1.769, 7.448, -12.979], [-4.561, 3.86, -12.309], [2.684, 6.342, -12.309], [0.217, 5.403, -12.259], [-2.11, 4.658, -12.12], [-2.636, 1.889, -10.96], [-0.262, 3.201, -10.771], [-1.425, 6.535, -10.53], [-3.997, 6.348, -10.162], [1.755, 6.013, -10.127], [-4.719, 3.639, -10.044], [0.031, 6.374, -9.14], [-6.341, 3.238, -8.995], [0.092, 3.217, -8.953], [-3.26, 3.18, -8.938], [-3.191, 7.975, -8.007], [-3.196, 4.823, -7.996], [0.037, 7.967, -7.952], [-0.025, 4.818, -7.938], [-0.003, 1.626, -7.899], [-1.616, 7.969, -6.826], [1.616, 4.828, -6.821], [-1.618, 4.836, -6.804], [-4.792, 4.808, -6.794], [-1.598, 1.597, -6.774], [-4.805, 3.189, -5.689], [1.611, 3.213, -5.679], [1.609, 6.404, -5.658], [-1.613, 3.218, -5.674], [-1.599, 6.408, -5.66], [0.003, 6.409, -4.527], [-3.211, 3.203, -4.536], [-3.204, 6.415, -4.53], [0.007, -0.005, -4.534], [0.001, 3.209, -4.539], [-3.205, 1.602, -3.399], [-3.205, 4.807, -3.399], [-3.205, 8.012, -3.399], [0.0, 1.602, -3.399], [0.0, 4.807, -3.399], [1.602, 4.807, -2.266], [-1.602, 1.602, -2.266], [-1.602, 4.807, -2.266], [-1.602, 8.012, -2.266], [-4.807, 4.807, -2.266], [1.602, 6.409, -1.133], [-1.602, 3.205, -1.133], [-1.602, 6.409, -1.133], [-4.807, 3.205, -1.133], [1.602, 3.205, -1.133], [-3.205, 6.409, 0.0], [0.0, 0.0, 0.0], [0.0, 3.205, 0.0], [0.0, 6.409, 0.0], [-3.205, 3.205, 0.0], [-3.205, 8.012, 1.133], [0.0, 1.602, 1.133], [0.0, 4.807, 1.133], [-3.205, 1.602, 1.133], [-3.205, 4.807, 1.133], [-1.602, 4.807, 2.266], [-1.602, 8.012, 2.266], [-4.807, 4.807, 2.266], [1.602, 4.807, 2.266], [-1.602, 1.602, 2.266], [-1.602, 6.409, 3.399], [-4.807, 3.205, 3.399], [1.602, 3.205, 3.399], [1.602, 6.409, 3.399], [-1.602, 3.205, 3.399], [0.003, 3.199, 4.533], [-0.002, 6.408, 4.538], [-3.205, 3.205, 4.526], [-3.204, 6.415, 4.536], [-0.001, -0.007, 4.533], [0.007, 4.802, 5.672], [-3.212, 1.612, 5.674], [-3.206, 4.803, 5.653], [-3.201, 8.015, 5.688], [-0.007, 1.59, 5.662], [-4.812, 4.81, 6.769], [-1.605, 4.813, 6.779], [-1.608, 1.598, 6.806], [1.608, 4.809, 6.827], [-1.598, 8.006, 6.834], [-4.791, 6.374, 7.93], [-1.6, 6.373, 7.939], [-1.604, 3.198, 7.939], [-4.782, 3.248, 7.948], [1.526, 6.436, 7.969], [-3.188, 6.384, 8.97], [0.026, 3.304, 8.994], [-3.228, 3.203, 9.102], [-0.04, 6.372, 9.159], [-0.034, 0.182, 9.418], [-3.077, 4.91, 10.173], [0.451, 4.691, 10.306], [-0.465, 7.938, 10.315], [-1.456, 2.834, 10.831], [-3.233, 7.675, 11.005], [-1.258, 5.654, 12.051], [0.353, 0.858, 12.055], [1.156, 6.525, 12.142], [-3.854, 4.894, 12.275], [-4.023, 2.05, 12.936], [0.693, 3.763, 12.948], [-2.861, 6.506, 13.879], [-2.067, 4.084, 13.886], [-1.24, 1.71, 13.899], [2.767, 5.682, 13.9], [-0.062, 6.098, 14.809], [-4.86, 4.482, 14.834], [-2.857, 2.489, 15.737], [1.94, 4.091, 15.733], [-2.052, 8.083, 15.73], [-0.462, 3.3, 15.737], [-0.858, 0.488, 16.658], [-2.459, 5.292, 16.675], [-0.448, 7.295, 17.592], [1.144, 2.49, 17.588], [-4.46, 3.287, 17.592], [0.346, 4.896, 17.592], [-1.655, 2.882, 18.518], [-3.258, 7.709, 18.484], [-1.249, 5.689, 19.451], [0.339, 0.891, 19.439], [-3.648, 4.891, 19.428], [1.142, 6.499, 19.462], [0.758, 3.708, 20.365], [-4.071, 2.072, 20.391]]}, "structure_relaxed_in_r2scan": {"lattice_angstrom": [[3.205, 6.409, 0.0], [-6.409, 3.205, 0.0], [1.647, -1.404, 35.396]], "species": ["Zn", "Zn", "Zn", "Zn", "Zr", "Zr", "Zn", "Zn", "Zn", "Zn", "Zr", "P", "P", "Zr", "P", "P", "B", "B", "B", "B", "P", "P", "P", "P", "P", "B", "B", "B", "B", "B", "P", "P", "P", "P", "P", "B", "B", "B", "B", "B", "P", "P", "P", "P", "P", "B", "B", "B", "B", "B", "P", "P", "P", "P", "P", "B", "B", "B", "B", "B", "P", "P", "P", "P", "P", "B", "B", "B", "B", "B", "P", "P", "P", "P", "P", "B", "B", "B", "B", "B", "P", "P", "P", "P", "P", "B", "B", "B", "B", "B", "P", "P", "P", "P", "P", "B", "B", "B", "B", "P", "P", "P", "P", "Zr", "Zr", "Zn", "Zn", "Zn", "Zn", "Zr", "Zr", "Zn", "Zn", "Zn", "Zn", "Zr", "Zr", "Zn", "Zn", "Zn", "Zn", "Zr", "Zr", "Zn", "Zn", "Zn", "Zn", "Zr", "Zr", "Zn", "Zn", "Zn", "Zn", "Zr", "Zr"], "cartesian_positions_angstrom": [[1.904, 4.71, -14.087], [1.043, 7.12, -14.025], [-3.669, 5.515, -14.006], [-2.886, 3.092, -13.986], [-0.052, 2.706, -13.165], [-1.765, 7.462, -12.928], [-4.533, 3.844, -12.274], [2.672, 6.392, -12.296], [0.237, 5.406, -12.249], [-2.096, 4.665, -12.094], [-2.625, 1.922, -10.917], [-0.258, 3.164, -10.775], [-1.436, 6.53, -10.511], [-3.99, 6.335, -10.175], [1.731, 5.981, -10.137], [-4.739, 3.641, -10.012], [0.03, 6.371, -9.136], [-6.353, 3.22, -9.005], [0.042, 3.208, -8.938], [-3.25, 3.21, -8.911], [-3.205, 7.972, -8.003], [-3.199, 4.834, -7.967], [0.042, 7.967, -7.95], [-0.037, 4.821, -7.931], [-0.008, 1.608, -7.903], [-1.619, 7.97, -6.827], [1.606, 4.825, -6.821], [-1.623, 4.84, -6.79], [-4.803, 4.802, -6.79], [-1.6, 1.592, -6.774], [-4.805, 3.189, -5.687], [1.602, 3.211, -5.68], [1.604, 6.402, -5.655], [-1.611, 3.216, -5.673], [-1.599, 6.41, -5.655], [0.0, 6.41, -4.523], [-3.209, 3.203, -4.536], [-3.209, 6.416, -4.532], [0.004, -0.008, -4.533], [-0.002, 3.206, -4.539], [-3.205, 1.602, -3.399], [-3.205, 4.807, -3.399], [-3.205, 8.012, -3.399], [0.0, 1.602, -3.399], [0.0, 4.807, -3.399], [1.602, 4.807, -2.266], [-1.602, 1.602, -2.266], [-1.602, 4.807, -2.266], [-1.602, 8.012, -2.266], [-4.807, 4.807, -2.266], [1.602, 6.409, -1.133], [-1.602, 3.205, -1.133], [-1.602, 6.409, -1.133], [-4.807, 3.205, -1.133], [1.602, 3.205, -1.133], [-3.205, 6.409, 0.0], [0.0, 0.0, 0.0], [0.0, 3.205, 0.0], [0.0, 6.409, 0.0], [-3.205, 3.205, 0.0], [-3.205, 8.012, 1.133], [0.0, 1.602, 1.133], [0.0, 4.807, 1.133], [-3.205, 1.602, 1.133], [-3.205, 4.807, 1.133], [-1.602, 4.807, 2.266], [-1.602, 8.012, 2.266], [-4.807, 4.807, 2.266], [1.602, 4.807, 2.266], [-1.602, 1.602, 2.266], [-1.602, 6.409, 3.399], [-4.807, 3.205, 3.399], [1.602, 3.205, 3.399], [1.602, 6.409, 3.399], [-1.602, 3.205, 3.399], [0.005, 3.2, 4.535], [-0.003, 6.409, 4.538], [-3.203, 3.205, 4.523], [-3.203, 6.415, 4.536], [-0.002, -0.007, 4.532], [0.009, 4.802, 5.674], [-3.212, 1.613, 5.667], [-3.199, 4.802, 5.649], [-3.201, 8.017, 5.689], [-0.002, 1.587, 5.66], [-4.802, 4.805, 6.763], [-1.604, 4.812, 6.779], [-1.61, 1.597, 6.792], [1.61, 4.809, 6.832], [-1.594, 8.01, 6.832], [-4.783, 6.368, 7.919], [-1.6, 6.376, 7.938], [-1.596, 3.194, 7.922], [-4.773, 3.252, 7.949], [1.524, 6.445, 7.965], [-3.187, 6.379, 8.971], [0.046, 3.243, 8.976], [-3.223, 3.187, 9.098], [-0.04, 6.355, 9.142], [-0.05, 0.264, 9.42], [-3.056, 4.907, 10.171], [0.482, 4.686, 10.272], [-0.481, 7.916, 10.294], [-1.439, 2.806, 10.765], [-3.241, 7.752, 10.976], [-1.284, 5.653, 11.983], [0.345, 0.85, 12.041], [1.133, 6.557, 12.105], [-3.872, 4.918, 12.245], [-4.045, 2.058, 12.9], [0.672, 3.778, 12.899], [-2.869, 6.52, 13.87], [-2.077, 4.095, 13.851], [-1.245, 1.726, 13.865], [2.749, 5.685, 13.879], [-0.089, 6.099, 14.773], [-4.844, 4.499, 14.823], [-2.865, 2.499, 15.745], [1.939, 4.093, 15.734], [-2.066, 8.101, 15.736], [-0.464, 3.295, 15.747], [-0.876, 0.5, 16.671], [-2.461, 5.286, 16.713], [-0.458, 7.302, 17.612], [1.145, 2.498, 17.624], [-4.475, 3.294, 17.612], [0.343, 4.898, 17.611], [-1.658, 2.874, 18.554], [-3.255, 7.721, 18.527], [-1.253, 5.694, 19.495], [0.346, 0.895, 19.496], [-3.65, 4.881, 19.477], [1.136, 6.511, 19.514], [0.755, 3.731, 20.437], [-4.06, 2.07, 20.466]]}}], "notes_on_the_results": {"notes": ["in cell 1 the two interfaces together are rich in the semiconductor's anions, as the search could choose among a face's endings and add atoms; a real contact with fewer to draw on could have another barrier", "the search could add or remove atoms at the chemical potentials given, as if from a reservoir, and the interface energy includes what that gained; had the two crystals been their only source, with pure elements left over, the same cells would give 1.56 J/m², or less if those elements reacted in turn"]}, "run_times": ["structure search with the learned potential PET-MAD (135 atoms): 915 s on 16 vCPUs (AMD EPYC).", "r²SCAN relaxation in our DFT code (135 atoms): 70 s on 16 vCPUs (AMD EPYC).", "r²SCAN single point in our DFT code (135 atoms): 341 s on 16 vCPUs (AMD EPYC)."]}